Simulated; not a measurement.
{"series": "O adatoms on faces of Rh", "what_changes": "the face", "about": "These values are gathered from the members' own records, and the series may have further members that aren't given here. A pair of members is compared in the methods that have both. The methods disagree on it if two put it in opposite orders, each by more than any stated margin, and it's otherwise too close to tell if one is within that margin. Signs are counted likewise. A percentage is null where the mean size is within the margin. Agreement between methods doesn't show that they're right.", "quantities": [{"quantity": "barrier for hopping, in the easiest direction, in eV", "methods_and_checks": ["Plane-wave PAW in the DFT code. Sites and paths were searched on a learned potential that was corrected to each member's first method, and were converged in every semilocal one, while any hybrid's values are single points. A barrier for hopping is the highest saddle on the lowest route that was found from the adatom's lowest site to a copy of it, less that site's energy. On flat faces, mostly of metals, r²SCAN+rVV10's barriers have a median error of 26% against 87 measurements, which misses our mark of 20%."], "members": [{"member": "Rh(100)", "note": "Its own record lists a doubt.", "r²SCAN+rVV10": 0.256, "PBEsol": 0.228, "RPBE": 0.077}, {"member": "Rh(110)", "note": "Its own record lists a doubt.", "PBEsol": 0.652, "r²SCAN+rVV10": 0.554, "RPBE": 0.734}, {"member": "Rh(111)", "note": "Its own record lists a doubt.", "PBEsol": 0.524, "r²SCAN+rVV10": 0.539, "RPBE": 0.437}], "agreement": {"margin": 0.02, "all methods": {"on_each_member's_sign": {"agree": 3, "disagree": 0}, "on_each_pair's_order": {"agree": 2, "disagree": 0, "too_close_to_tell": 1}}, "PBEsol against r²SCAN+rVV10": {"on_each_member's_sign": {"agree": 3, "disagree": 0}, "on_each_pair's_order": {"agree": 2, "disagree": 0, "too_close_to_tell": 1}, "mean_difference": 0.0183, "mean_absolute_difference_as_percent_of_the_mean_size": 10.5, "mean_absolute_difference_in_changes_between_members_as_percent_of_their_mean_size": 42.3}, "RPBE against r²SCAN+rVV10": {"on_each_member's_sign": {"agree": 3, "disagree": 0}, "on_each_pair's_order": {"agree": 2, "disagree": 0, "too_close_to_tell": 1}, "mean_difference": -0.0337, "mean_absolute_difference_as_percent_of_the_mean_size": 34.2, "mean_absolute_difference_in_changes_between_members_as_percent_of_their_mean_size": 120.5}}}, {"quantity": "adsorption energy, in eV", "methods_and_checks": ["Plane-wave PAW in the DFT code. Sites and paths were searched on a learned potential that was corrected to each member's first method, and were converged in every semilocal one, while any hybrid's values are single points. An adsorption energy is from the clean slab and the free atom, and is negative where the atom binds. Against 26 measured adsorption energies of metal atoms, nearly all on metals, r²SCAN+rVV10's median error is 26% (0.53 eV; always guessing the measured median gives 15%), and it binds too strongly in 21. That misses our mark of 10%."], "members": [{"member": "Rh(100)", "note": "Its own record lists a doubt.", "r²SCAN+rVV10": -5.151, "PBEsol": -5.639, "RPBE": -4.576}, {"member": "Rh(110)", "note": "Its own record lists a doubt.", "PBEsol": -5.736, "r²SCAN+rVV10": -5.071, "RPBE": -4.818}, {"member": "Rh(111)", "note": "Its own record lists a doubt.", "PBEsol": -5.62, "r²SCAN+rVV10": -5.048, "RPBE": -4.634}], "agreement": {"margin": 0.02, "all methods": {"on_each_member's_sign": {"agree": 3, "disagree": 0}, "on_each_pair's_order": {"agree": 1, "disagree": 2}}, "PBEsol against r²SCAN+rVV10": {"on_each_member's_sign": {"agree": 3, "disagree": 0}, "on_each_pair's_order": {"agree": 1, "disagree": 1, "too_close_to_tell": 1}, "mean_difference": -0.575, "mean_absolute_difference_as_percent_of_the_mean_size": 11.3, "mean_absolute_difference_in_changes_between_members_as_percent_of_their_mean_size": 171.8}, "RPBE against r²SCAN+rVV10": {"on_each_member's_sign": {"agree": 3, "disagree": 0}, "on_each_pair's_order": {"agree": 1, "disagree": 2}, "mean_difference": 0.414, "mean_absolute_difference_as_percent_of_the_mean_size": 8.1, "mean_absolute_difference_in_changes_between_members_as_percent_of_their_mean_size": 312.6}}}]}